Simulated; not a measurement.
{"formula": "Ta4CrSi3", "space_group": "I4/mcm", "property": "relaxed structure and formation energy", "method": {"name": "r²SCAN", "program": "dft", "known_error": "On magnetic metals in our tests, it missed measured formation enthalpies by 0.08 eV per atom and volumes by 2% on average. Its competing phases and elements may have used any of our builds. Put on one zero, their energies agreed within 0.13 meV per atom in nine of ten, but about one magnetic run in fifty ended in another state."}, "notes": ["A learned potential took the relaxation's first steps, and DFT finished it. No distortion of lower symmetry was looked for, except any that an order of spins or orbitals brings, so the crystal may be unstable against one.", "The values with spin–orbit coupling rest on a further run, with no atom moved and the spins started along c. All the others leave it out.", "The hull is built from a list of measured and predicted phases of these elements, in the same method. Most of those were relaxed by a learned potential and then loosely by DFT, which in a few left the potential's cell as it was.", "In our tests the cohesive energies of 22 transition metals missed by 0.4 eV per atom on average, and a compound carries its elements' errors in proportion.", "The states at the Fermi level are averaged over about 0.1 eV.", "A label such as Si1 counts that element's sites, in the structure's order.", "The formation energy is relative to bcc Ta, antiferromagnetic bcc Cr and diamond Si.", "Our list of phases has no other structure of this formula, so none was compared.", "r²SCAN puts the magnetic metals Cr, Fe and Co too low in energy beside many of their compounds, so one that has been made can seem unstable, most of all where that element is among its competing phases. In our tests, the formation energies of CoSb, Co₂P, Zr₂Co, HfCo₂, FeGe, FeSi and Cr₃Si lay about 0.1 to 0.2 eV per atom above measured ones, but those of Pt's alloys with Cr or Fe (CrPt₃, FePt, FePt₃ and Fe₃Pt) lay about as far below.", "r²SCAN can give a metal moments that are too large, or that the real one lacks, and can choose the wrong order."], "structure": {"cell": {"a": 9.91, "c": 4.92}, "sites": [["Ta", "16k", 0.08, 0.2183, 0], ["Cr", "4b", 0, 0.5, 0.25], ["Si", "4a", 0, 0, 0.25], ["Si", "8h", 0.1576, 0.6576, 0]], "relaxed_in": "r²SCAN", "before_relaxation": {"source": "a guess, made by putting other elements into a known structure and scaling its cell", "space_group": "I4/mcm", "cell": {"a": 9.879, "c": 4.917}, "sites": [["Ta", "16k", 0.0805, 0.2207, 0], ["Cr", "4b", 0, 0.5, 0.25], ["Si", "4a", 0, 0, 0.25], ["Si", "8h", 0.154, 0.654, 0]]}}, "values": {"formation_energy_eV_per_atom": -0.559, "energy_above_hull_meV_per_atom": 22, "cohesive_energy_eV_per_atom": 6.72, "band_gap_eV": 0.0, "states_at_fermi_level_per_eV_per_atom": 0.45, "unenhanced_sommerfeld_coefficient_mJ_per_K2_per_mol_of_atoms": 1.05, "density_g_per_cm3": 11.82, "volume_Å3_per_atom": 15.1, "magnetic_order": "antiferromagnetic", "kind_of_order_is_decided_in_this_method": true, "net_moment_μB_per_formula_unit": 0.0, "formation_energy_with_spin_orbit_eV_per_atom": -0.567, "band_gap_with_spin_orbit_eV": 0.0, "states_at_fermi_level_with_spin_orbit_per_eV_per_atom": 0.41, "dimensions_of_bonding": 3, "is_polar": false, "nearest_neighbours_Å": {"Cr–Cr": 2.46, "Si–Si": 2.46, "Cr–Si": 2.53, "Ta–Si": 2.61}, "neighbours": {"Ta": "6 Si at 2.61 to 2.86 Å, 7 Ta at 2.83 to 3.26 Å and 2 Cr at 3.15 Å", "Cr": "2 Cr at 2.46 Å, 4 Si at 2.53 Å and 8 Ta at 3.15 Å", "Si1": "2 Si at 2.46 Å and 8 Ta at 2.61 Å", "Si2": "2 Cr at 2.53 Å and 8 Ta (2 at 2.66, 2 at 2.67 and 4 at 2.86 Å)"}, "lowest_mixture_of_other_formulas": [{"formula": "Ta5Si3", "space_group": "I4/mcm", "share_of_atoms": 0.636, "formation_energy_eV_per_atom": -0.669, "structure_is_from": "the Materials Project"}, {"formula": "TaCrSi", "space_group": "Pnma", "share_of_atoms": 0.239, "formation_energy_eV_per_atom": -0.453, "structure_is_from": "our own calculations"}, {"formula": "Ta2Cr4Si5", "space_group": "Ibam", "share_of_atoms": 0.125, "formation_energy_eV_per_atom": -0.379}], "energy_above_that_mixture_meV_per_atom": 22}, "run_times": {"relaxation_and_ground_state": ["The learned potential PET-OMat, first guess at the structure, which DFT may not use (16 atoms): 8 s on 4 vCPUs (AMD EPYC).", "r²SCAN single point, 10 runs (16 atoms): from 11 s (180 k-points, light settings) to 47 s (180 k-points, spin-polarised, light settings) on 4 vCPUs (AMD EPYC), summing to 5.1 min.", "r²SCAN single point, 16 runs (spin-polarised): from 11 s (16 atoms, 192 k-points, light settings) to 48 s (32 atoms, 96 k-points, light settings) on 16 vCPUs (AMD EPYC), summing to 7.1 min.", "r²SCAN relaxation, 8 runs: from 18 s (16 atoms, 360 k-points, 4 steps) to 1.9 min (32 atoms, 72 k-points, spin-polarised, 8 steps) on 16 vCPUs (AMD EPYC), summing to 5.5 min.", "r²SCAN single point with band energies (32 atoms, 180 k-points, bands at 72 k-points, spin-polarised): 73 s on 16 vCPUs (AMD EPYC).", "r²SCAN single point with density of states (32 atoms, 54 k-points, 432-point k-mesh for the density of states, spin-polarised): 47 s on 16 vCPUs (AMD EPYC).", "r²SCAN+SOC single point with density of states (32 atoms, 54 k-points, 432-point k-mesh for the density of states): 2.4 min on 16 vCPUs (AMD EPYC).", "Together these used 4.9 vCPU-hours."]}}